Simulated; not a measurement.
{"formula": "SmCrO3", "space_group": "Pnma", "property": "sound speeds, the Debye temperature, and rough estimates of the thermal conductivity", "method": {"name": "Christoffel's equation for sound, starting from the crystal as relaxed in rVV10", "program": "VASP 6.6.1", "run_in": "rVV10", "by_quantity": ["Debye temperature, longitudinal speed of sound, transverse speed of sound: rVV10, from the elastic constants"], "in_general": "The elastic constants, from strained cells in the ground state's own method, give the speeds and the Debye temperature. Cahill's model gives the conductivity of a glass, and Slack's formula a rough one for the crystal, with no scattering calculated and the anharmonicity guessed from Poisson's ratio. In our test on 51 measured crystals, with r²SCAN's elastic constants, Slack's was typically off by a factor of 2.6, either way. The ground state's own program gives the stresses. Our own scripts fit the elastic constants to them, and apply the published formulas.", "caveats": ["Our PAW files hold the 4f electrons of Sm in the core, as those of a trivalent ion, so its 4f moments and levels are left out unless a method treats that shell by name."]}, "values": {"longitudinal_sound_speed_of_a_polycrystal_in_km/s": 6.51, "shear_sound_speed_of_a_polycrystal_in_km/s": 3.52, "Debye_mean_of_the_sound_speeds_in_km/s": 3.92, "highest_sound_speed_in_any_direction_in_km/s": 6.82, "lowest_sound_speed_in_any_direction_in_km/s": 2.86, "acoustic_impedance_of_a_polycrystal_in_MRayl": 46.4, "Debye_temperature_from_the_elastic_constants_in_K": 514, "least_lattice_thermal_conductivity_at_300_K_by_Cahill's_model_in_W/(m_K)": 1.21, "lattice_thermal_conductivity_at_300_K_by_Slack's_formula_in_W/(m_K)": 7.3}, "structure": {"cell": {"a": 5.603, "b": 7.714, "c": 5.395}, "sites": [["Sm", "4c", 0.0584, 0.25, 0.4864], ["Cr", "4a", 0, 0, 0], ["O", "4c", 0.4755, 0.25, 0.5903], ["O", "8d", 0.2044, 0.5471, 0.701]], "relaxed_in": "rVV10", "starting_structure": "a calculated one from the Materials Project"}, "notes_on_the_results": {"notes": ["Sound, from the elastic constants by VASP's rVV10: in a polycrystal 6.51 km/s lengthwise and 3.52 in shear, from a bulk modulus of 184 GPa, a shear modulus of 88.4 GPa and a density of 7.13 g/cm³. Its acoustic impedance is 46.4 MRayl.", "The three waves' speeds in km/s are 6.03, 3.84 and 3.79 along a; 6.82, 3.79 and 3.43 along b; 6.34, 3.84 and 3.43 along c. Over all directions they range from 2.86 to 6.82.", "Debye temperature: 514 K, from a mean speed of 3.92 km/s, which is over the single crystal's directions and weights the slowest waves most.", "Cahill's model gives 1.21 W/(m K) at 300 K for the conductivity that its lattice would have as a glass, which is roughly the least that it could have.", "Slack's formula gives 7.3 W/(m K) at 300 K, for 20 atoms in the primitive cell and a Grüneisen parameter of 1.73, which is only guessed from Poisson's ratio, 0.29. No scattering of phonons was calculated."]}, "run_times": {"this_calculation": ["The learned potential PET-OMat, finite-difference Hessian to precondition DFT's relaxation, 7 runs (20 atoms): 10 to 11 s each on 4 vCPUs (Intel Xeon), summing to 72 s.", "VASP, rVV10 relaxation in a fixed cell for the elastic constants, 7 runs (20 atoms, 90 k-points, spin-polarised): from 7.0 min (2 steps) to 10 min (3 steps) on 32 vCPUs, summing to 61 min.", "Together these used 33 vCPU-hours."]}}